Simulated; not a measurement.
{"formula": "Ho4TiO4Se4", "space_group": "C2/m", "property": "relaxed structure and formation energy", "method": {"name": "r²SCAN", "program": "our DFT code", "known_error": "On compounds of trivalent lanthanides with 4f in the core in our tests, it missed measured volumes by 1.5% and five formation enthalpies by 0.1 eV per atom on average. Its competing phases and elements may have used any of our builds. Put on one zero, their energies agreed within 0.13 meV per atom in nine of ten, but about one magnetic run in fifty ended in another state."}, "notes": ["A learned potential took the relaxation's first steps, and DFT finished it. No distortion of lower symmetry was looked for, except any that an order of spins or orbitals brings, so the crystal may be unstable against one.", "The hull is built from a list of measured and predicted phases of these elements, in the same method. Most of those were relaxed by a learned potential and then loosely by DFT, which in a few left the potential's cell as it was.", "A label such as Ho1 counts that element's sites, in the structure's order.", "Our list of phases has no other structure of this formula, so none was compared.", "Ho is calculated as trivalent, with its 4f electrons held in the core, so their moment and levels are left out. Its PAW file is pslibrary's, regenerated with an added f projector that was set by agreement with VASP.", "Holding 4f in the core leaves false steps in formation energy from one lanthanide to the next. In our tests against measurement, and relative to La₂O₃, the sesquioxides in plain r²SCAN are bound too weakly by 0.4 eV for each Pr, 0.25 for Nd and 0.1 for Sm, and too strongly by up to 0.1 for Tb to Er and 0.2 for Tm. Gd's and Lu's, with 4f in the valence, are 0.15 and 0.2 too weak on that scale. The steps are smaller in alloys. The energy above the hull mostly cancels these steps. A frozen 4f shell overstates the lanthanides' contraction. In our r²SCAN tests against measured cells, insulators' volumes were typically 2% too large with Pr or Nd and 1 to 2% too small with Dy to Tm, against 0.5% too large with Y, La or Lu."], "caution": "Some of these results are doubtful; see the notes after them.", "values": {"formation_energy_eV_per_atom": -2.978, "energy_above_hull_meV_per_atom": 0, "band_gap_eV": 0.56, "gap_is_direct": false, "least_direct_gap_eV": 0.67, "density_g_per_cm3": 7.42, "volume_Å3_per_atom": 18.72, "magnetic_order_without_4f_moments": "none", "dimensions_of_bonding": 3, "is_polar": false, "nearest_neighbours_Å": {"Ti–O": 1.9, "Ho–O": 2.2, "Ti–Se": 2.62, "Ho–Se": 3.0}, "neighbours": {"Ho1": "4 O (2 at 2.20, 1 at 2.23 and 1 at 2.35 Å) and 4 Se (2 at 3.00 and 2 at 3.23 Å) [1 more Se at 3.97 Å]", "Ho2": "3 O (1 at 2.20 and 2 at 2.25 Å), 5 Se (2 at 3.02, 1 at 3.05 and 2 at 3.15 Å), 2 Ti at 3.53 Å and 6 Ho at 3.59 to 3.74 Å [HoO₃Se₅ square antiprism; 1 more Se at 3.97 Å]", "Ti": "2 O at 1.90 Å (180° apart) and 4 Se at 2.62 Å [TiO₂Se₄ octahedron]", "O1": "1 Ti at 1.90 Å and 3 Ho (2 at 2.25 and 1 at 2.35 Å)", "O2": "4 Ho (3 at 2.20 and 1 at 2.23 Å)", "Se1": "6 Ho (2 at 3.00, 2 at 3.02 and 2 at 3.15 Å)", "Se2": "2 Ti at 2.62 Å (90° apart) and 3 Ho (1 at 3.05 and 2 at 3.23 Å)"}, "shortest_distances_of_other_pairs_Å": {"Ho–Ti": 3.43, "Ho–Ho": 3.5, "Ti–Ti": 3.69}, "lowest_mixture_of_other_formulas": [{"formula": "Ho2O2Se", "space_group": "P-3m1", "share_of_atoms": 0.769, "formation_energy_eV_per_atom": -3.475, "structure_is_from": "the Materials Project"}, {"formula": "TiSe2", "space_group": "P-3m1", "share_of_atoms": 0.231, "formation_energy_eV_per_atom": -1.297, "structure_is_from": "the Materials Project"}], "energy_above_that_mixture_meV_per_atom": -6}, "structure": {"cell": {"a": 15.586, "b": 3.693, "c": 9.56, "beta": 117.79}, "sites": [["Ho", "4i", 0.2224, 0, 0.3286], ["Ho", "4i", 0.4739, 0, 0.6676], ["Ti", "2a", 0, 0, 0], ["O", "4i", 0.0526, 0, 0.2242], ["O", "4i", 0.317, 0, 0.5893], ["Se", "4i", 0.1164, 0, 0.6336], ["Se", "4i", 0.3767, 0, 0.9842]], "relaxed_in": "r²SCAN", "before_relaxation": {"source": "a calculated one from the Open Quantum Materials Database", "space_group": "C2/m", "cell": {"a": 15.633, "b": 3.695, "c": 9.593, "beta": 117.83}, "sites": [["Ho", "4i", 0.2223, 0, 0.3278], ["Ho", "4i", 0.474, 0, 0.6669], ["Ti", "2a", 0, 0, 0], ["O", "4i", 0.0527, 0, 0.2258], ["O", "4i", 0.3168, 0, 0.5888], ["Se", "4i", 0.1166, 0, 0.6345], ["Se", "4i", 0.3759, 0, 0.9841]]}}, "notes_on_the_results": {"notes": ["With a gap as narrow as this crystal's, r²SCAN can put the wrong valley lowest, as it does in Ge.", "Through its 4 O and 4 Se, Ho1 shares faces with 3 Ho and 1 Ti, edges with 5 Ho, and corners with 6 Ho and 2 Ti. Through its 3 O and 5 Se, Ho2 shares faces with 4 Ho, edges with 5 Ho and 2 Ti, and corners with 6 Ho. Through its 2 O and 4 Se, Ti shares faces with 2 Ho, edges with 4 Ho and 2 Ti, and corners with 4 Ho.", "The formation energy is relative to hcp Ho (taken without spin, though weak 5d moments would lower that metal by about 20 meV per atom in r²SCAN with 4f frozen), ω-Ti (lower in r²SCAN than its usual form), O₂ molecules and trigonal Se.", "The relaxed crystal is itself among the listed phases, one built by analogy with a form of Gd₄TiO₄Se₄.", "No moments survive from a start with parallel spins.", "The band gap is indirect, from the zone-boundary point k = (1, 0, −0.5) to Γ. The least direct gap lies at a point near k = (1.18, 0, −0.26). Here k is in the reciprocal axes of the conventional cell.", "At its size, the gap in r²SCAN is typically 20 to 40% too narrow, by our tests, and can be under half the real one."]}, "run_times": {"relaxation_and_ground_state": ["The learned potential PET-OMat, first guess at the structure, which DFT may not use (13 atoms): 8 s on 4 vCPUs (Intel Xeon).", "Our DFT code, r²SCAN single point, 2 runs (13 atoms): 32 s (160 k-points) and 34 s (48 k-points, spin-polarised) on 4 vCPUs (Intel Xeon).", "Our DFT code, r²SCAN single point (13 atoms, 192 k-points): 6 s on 16 vCPUs (AMD EPYC).", "Our DFT code, r²SCAN relaxation (13 atoms, 81 k-points, 7 steps): 15 s on 16 vCPUs (Intel Xeon).", "Our DFT code, r²SCAN single point with band energies, 2 runs (13 atoms, 108 k-points): 20 s (bands at 156 k-points) and 20 s (bands at 39 k-points) on 16 vCPUs (Intel Xeon).", "Our DFT code, r²SCAN single point with band energies (13 atoms, 108 k-points, bands at 11 k-points): 29 s on 4 vCPUs (Intel Xeon).", "Together these used 23 vCPU-minutes."]}}